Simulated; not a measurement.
{"material": "amorphous Hf₀.₉Zn₀.₁O₁.₁₆N₀.₅ on 4H-SiC", "family": "amorphous insulators on GaN and silicon carbide", "design": {"channel": "4H-SiC", "host": "Hf", "guest": "Zn", "share": 0.1, "nitrogen": 0.3}, "what": "one periodic stack of amorphous Hf₀.₉Zn₀.₁O₁.₁₆N₀.₅ and 4H-SiC(0001), with two interfaces", "formula": "Hf34Zn4C120H24N22O51Si120", "method": "Quenched from the melt with the learned potential PET-MAD, and partly relaxed in r²SCAN with the channel's inner planes held. The barriers use this stack's line-up, HSE06 edges for the channel, and dielectric-dependent PBE0 edges for the vibrating glass. The channel is two mirrored halves, whose backs are capped with hydrogen and face each other across a gap.", "check_against_measurements": {"summary": "Barriers for holes were compared with 18 photoemission values from three groups, mostly of simple oxides on GaN. A change of insulator within one group's values was 0.63 eV off, against 1.03 eV for predicting no change, but among the metal oxides alone it was hardly better than predicting no change. Barriers for electrons failed the same check (1.6 eV off, no better than no change), and oxynitrides, the interface's own dipole and the other properties are unchecked.", "properties": {"barrier for holes": {"bar": "missed, with an error in a change of 0.63 eV, where 0.5 was allowed and predicting no change gives 1.03", "least_change_taken_as_resolved": "0.65 eV"}}, "failed": {"barrier for electrons": "an error in a change of 1.63 eV, against a bar of 0.50 and 1.60 for predicting no change"}}, "known_limit": "Against 12 measured cases on GaN and SiC, ten of this method's conduction edges were within about 0.8 eV, as often high as low. MgO's was about 3 eV too low, and that of an oxide of Al and Ti 1.5 eV too high. So a change in the barrier for electrons between insulators was no better than predicting none.", "caveats": ["By our own rule, a cell is partly crystallised if its cations' strongest Bragg peak is over half a perfect crystal's. Glassy ones have 0.15 to 0.4 of it, and some lie between.", "The hybrid's gaps of these glasses can miss those of real films by about 2 eV either way. Silica's is 9.9 eV against a measured 8.9 (Afanas'ev and Stesmans, 2000), and MgO's barriers on GaN are 2.3 eV for holes and 0.1 for electrons, against a measured 1.2 and 2.8 (Supardan and colleagues, 2019)."], "against_photoemission": "This very pair wasn't compared. In the check's HfO₂ on 4H-SiC, the insulator's conduction edge over the channel's valence edge is 0.23 eV above one group's measured value, and the barrier for holes is 0.57 eV above one group's measured value. Nitrogen moves the valence edge, and this design may miss by another amount.", "quench_ps": 13.8, "partly_crystallised": false, "strongest_bragg_peak_of_the_cations": 0.335, "barriers_ev": {"electrons": 0.579, "holes": 0.593}, "r2scan_gap_at_one_k_point_ev": 1.907, "largest_force_left_ev_angstrom": 0.113, "structure_from_learned_potential": {"lattice_angstrom": [[9.228, 5.328, 0.0], [-9.228, 5.328, 0.0], [0.0, 0.0, 43.849]], "sites_fractional": [["Si", 0.0002, 0.4993, 0.6243], ["Si", 0.1653, 0.8321, 0.6252], ["Si", 0.9958, 0.9952, 0.6255], ["Si", 0.1693, 0.3347, 0.6259], ["Si", 0.3289, 0.6633, 0.6239], ["Si", 0.3331, 0.1669, 0.6256], ["Si", 0.4999, 0.5008, 0.6224], ["Si", 0.6661, 0.833, 0.6243], ["Si", 0.4976, 0.0001, 0.6256], ["Si", 0.6665, 0.3316, 0.6262], ["Si", 0.8294, 0.6626, 0.6259], ["Si", 0.831, 0.1637, 0.6259], ["C", 0.1646, 0.6656, 0.6102], ["C", 0.3318, 0.9996, 0.6107], ["C", 0.1643, 0.1652, 0.6122], ["C", 0.331, 0.4987, 0.6097], ["C", 0.4978, 0.8319, 0.6111], ["C", 0.5007, 0.3321, 0.6109], ["C", 0.6682, 0.6681, 0.6102], ["C", 0.8324, 0.9994, 0.6107], ["C", 0.666, 0.1659, 0.6113], ["C", 0.832, 0.498, 0.6115], ["C", 0.9968, 0.83, 0.6113], ["C", 0.9997, 0.3313, 0.6116], ["Si", 0.1663, 0.6666, 0.5673], ["Si", 0.3331, 0.0, 0.5678], ["Si", 0.1661, 0.1664, 0.5681], ["Si", 0.3323, 0.4995, 0.5671], ["Si", 0.4996, 0.8333, 0.5676], ["Si", 0.5003, 0.3325, 0.5676], ["Si", 0.6676, 0.6675, 0.5673], ["Si", 0.8332, 0.0001, 0.5676], ["Si", 0.6665, 0.1667, 0.5679], ["Si", 0.8329, 0.4996, 0.5678], ["Si", 0.9993, 0.8327, 0.5679], ["Si", 1.0, 0.3328, 0.5679], ["C", 0.1667, 0.5, 0.5533], ["C", 0.3333, 0.8333, 0.5533], ["C", 0.1667, 1.0, 0.5533], ["C", 0.3333, 0.3333, 0.5533], ["C", 0.5, 0.6667, 0.5533], ["C", 0.5, 0.1667, 0.5533], ["C", 0.6667, 0.5, 0.5533], ["C", 0.8333, 0.8333, 0.5533], ["C", 0.6667, 1.0, 0.5533], ["C", 0.8333, 0.3333, 0.5533], ["C", 0.0, 0.6667, 0.5533], ["C", 0.0, 0.1667, 0.5533], ["Si", 0.1667, 0.5, 0.5101], ["Si", 0.3333, 0.8333, 0.5101], ["Si", 0.1667, 1.0, 0.5101], ["Si", 0.3333, 0.3333, 0.5101], ["Si", 0.5, 0.6667, 0.5101], ["Si", 0.5, 0.1667, 0.5101], ["Si", 0.6667, 0.5, 0.5101], ["Si", 0.8333, 0.8333, 0.5101], ["Si", 0.6667, 1.0, 0.5101], ["Si", 0.8333, 0.3333, 0.5101], ["Si", 0.0, 0.6667, 0.5101], ["Si", 0.0, 0.1667, 0.5101], ["C", 0.1667, 0.6667, 0.4957], ["C", 0.3333, 0.0, 0.4957], ["C", 0.1667, 0.1667, 0.4957], ["C", 0.3333, 0.5, 0.4957], ["C", 0.5, 0.8333, 0.4957], ["C", 0.5, 0.3333, 0.4957], ["C", 0.6667, 0.6667, 0.4957], ["C", 0.8333, 0.0, 0.4957], ["C", 0.6667, 0.1667, 0.4957], ["C", 0.8333, 0.5, 0.4957], ["C", 0.0, 0.8333, 0.4957], ["C", 0.0, 0.3333, 0.4957], ["Si", 0.1667, 0.6667, 0.4527], ["Si", 0.3333, 0.0, 0.4527], ["Si", 0.1667, 0.1667, 0.4527], ["Si", 0.3333, 0.5, 0.4527], ["Si", 0.5, 0.8333, 0.4527], ["Si", 0.5, 0.3333, 0.4527], ["Si", 0.6667, 0.6667, 0.4527], ["Si", 0.8333, 0.0, 0.4527], ["Si", 0.6667, 0.1667, 0.4527], ["Si", 0.8333, 0.5, 0.4527], ["Si", 0.0, 0.8333, 0.4527], ["Si", 0.0, 0.3333, 0.4527], ["C", 1.0, 0.5, 0.4385], ["C", 0.1667, 0.8333, 0.4385], ["C", 0.0, 0.0, 0.4385], ["C", 0.1667, 0.3333, 0.4385], ["C", 0.3333, 0.6667, 0.4385], ["C", 0.3333, 0.1667, 0.4385], ["C", 0.5, 0.5, 0.4385], ["C", 0.6667, 0.8333, 0.4385], ["C", 0.5, 1.0, 0.4385], ["C", 0.6667, 0.3333, 0.4385], ["C", 0.8333, 0.6667, 0.4385], ["C", 0.8333, 0.1667, 0.4385], ["Si", 1.0, 0.5, 0.3953], ["Si", 0.1667, 0.8333, 0.3953], ["Si", 0.0, 0.0, 0.3953], ["Si", 0.1667, 0.3333, 0.3953], ["Si", 0.3333, 0.6667, 0.3953], ["Si", 0.3333, 0.1667, 0.3953], ["Si", 0.5, 0.5, 0.3953], ["Si", 0.6667, 0.8333, 0.3953], ["Si", 0.5, 1.0, 0.3953], ["Si", 0.6667, 0.3333, 0.3953], ["Si", 0.8333, 0.6667, 0.3953], ["Si", 0.8333, 0.1667, 0.3953], ["C", 0.1667, 0.6667, 0.3809], ["C", 0.3333, 0.0, 0.3809], ["C", 0.1667, 0.1667, 0.3809], ["C", 0.3333, 0.5, 0.3809], ["C", 0.5, 0.8333, 0.3809], ["C", 0.5, 0.3333, 0.3809], ["C", 0.6667, 0.6667, 0.3809], ["C", 0.8333, 0.0, 0.3809], ["C", 0.6667, 0.1667, 0.3809], ["C", 0.8333, 0.5, 0.3809], ["C", 0.0, 0.8333, 0.3809], ["C", 0.0, 0.3333, 0.3809], ["H", 0.1667, 0.6667, 0.3565], ["H", 0.3333, 0.0, 0.3565], ["H", 0.1667, 0.1667, 0.3565], ["H", 0.3333, 0.5, 0.3565], ["H", 0.5, 0.8333, 0.3565], ["H", 0.5, 0.3333, 0.3565], ["H", 0.6667, 0.6667, 0.3565], ["H", 0.8333, 0.0, 0.3565], ["H", 0.6667, 0.1667, 0.3565], ["H", 0.8333, 0.5, 0.3565], ["H", 0.0, 0.8333, 0.3565], ["H", 0.0, 0.3333, 0.3565], ["Si", 0.9986, 0.5043, 0.0084], ["Si", 0.1681, 0.8377, 0.9985], ["Si", 0.0027, 0.007, 0.9995], ["Si", 0.1694, 0.339, 0.0003], ["Si", 0.3281, 0.6658, 0.9976], ["Si", 0.3336, 0.1741, 0.9996], ["Si", 0.5019, 0.51, 0.9981], ["Si", 0.6673, 0.8408, 0.0013], ["Si", 0.5007, 0.0055, 0.9997], ["Si", 0.6609, 0.3354, 0.9973], ["Si", 0.8316, 0.6767, 0.9992], ["Si", 0.8324, 0.1707, 0.0002], ["C", 0.1665, 0.6712, 0.0144], ["C", 0.3329, 0.0049, 0.0135], ["C", 0.168, 0.1722, 0.0148], ["C", 0.3342, 0.5054, 0.0137], ["C", 0.4959, 0.8345, 0.0134], ["C", 0.4998, 0.3399, 0.0135], ["C", 0.667, 0.673, 0.0145], ["C", 0.8349, 0.0059, 0.0147], ["C", 0.667, 0.173, 0.014], ["C", 0.8301, 0.5043, 0.012], ["C", 0.001, 0.8369, 0.0137], ["C", 0.0001, 0.3372, 0.0142], ["Si", 0.1678, 0.6684, 0.0581], ["Si", 0.333, 0.0012, 0.0569], ["Si", 0.1676, 0.1676, 0.0575], ["Si", 0.3343, 0.5011, 0.0569], ["Si", 0.499, 0.833, 0.0569], ["Si", 0.4994, 0.334, 0.0568], ["Si", 0.6667, 0.6679, 0.0574], ["Si", 0.8335, 0.0007, 0.0575], ["Si", 0.666, 0.1675, 0.0571], ["Si", 0.8317, 0.5006, 0.0576], ["Si", 0.0003, 0.8343, 0.0569], ["Si", 0.0001, 0.333, 0.0582], ["C", 0.1667, 0.5, 0.0717], ["C", 0.3333, 0.8333, 0.0717], ["C", 0.1667, 1.0, 0.0717], ["C", 0.3333, 0.3333, 0.0717], ["C", 0.5, 0.6667, 0.0717], ["C", 0.5, 0.1667, 0.0717], ["C", 0.6667, 0.5, 0.0717], ["C", 0.8333, 0.8333, 0.0717], ["C", 0.6667, 1.0, 0.0717], ["C", 0.8333, 0.3333, 0.0717], ["C", 0.0, 0.6667, 0.0717], ["C", 0.0, 0.1667, 0.0717], ["Si", 0.1667, 0.5, 0.1148], ["Si", 0.3333, 0.8333, 0.1148], ["Si", 0.1667, 1.0, 0.1148], ["Si", 0.3333, 0.3333, 0.1148], ["Si", 0.5, 0.6667, 0.1148], ["Si", 0.5, 0.1667, 0.1148], ["Si", 0.6667, 0.5, 0.1148], ["Si", 0.8333, 0.8333, 0.1148], ["Si", 0.6667, 1.0, 0.1148], ["Si", 0.8333, 0.3333, 0.1148], ["Si", 0.0, 0.6667, 0.1148], ["Si", 0.0, 0.1667, 0.1148], ["C", 0.1667, 0.6667, 0.1292], ["C", 0.3333, 0.0, 0.1292], ["C", 0.1667, 0.1667, 0.1292], ["C", 0.3333, 0.5, 0.1292], ["C", 0.5, 0.8333, 0.1292], ["C", 0.5, 0.3333, 0.1292], ["C", 0.6667, 0.6667, 0.1292], ["C", 0.8333, 0.0, 0.1292], ["C", 0.6667, 0.1667, 0.1292], ["C", 0.8333, 0.5, 0.1292], ["C", 0.0, 0.8333, 0.1292], ["C", 0.0, 0.3333, 0.1292], ["Si", 0.1667, 0.6667, 0.1723], ["Si", 0.3333, 0.0, 0.1723], ["Si", 0.1667, 0.1667, 0.1723], ["Si", 0.3333, 0.5, 0.1723], ["Si", 0.5, 0.8333, 0.1723], ["Si", 0.5, 0.3333, 0.1723], ["Si", 0.6667, 0.6667, 0.1723], ["Si", 0.8333, 0.0, 0.1723], ["Si", 0.6667, 0.1667, 0.1723], ["Si", 0.8333, 0.5, 0.1723], ["Si", 0.0, 0.8333, 0.1723], ["Si", 0.0, 0.3333, 0.1723], ["C", 1.0, 0.5, 0.1865], ["C", 0.1667, 0.8333, 0.1865], ["C", 0.0, 0.0, 0.1865], ["C", 0.1667, 0.3333, 0.1865], ["C", 0.3333, 0.6667, 0.1865], ["C", 0.3333, 0.1667, 0.1865], ["C", 0.5, 0.5, 0.1865], ["C", 0.6667, 0.8333, 0.1865], ["C", 0.5, 1.0, 0.1865], ["C", 0.6667, 0.3333, 0.1865], ["C", 0.8333, 0.6667, 0.1865], ["C", 0.8333, 0.1667, 0.1865], ["Si", 1.0, 0.5, 0.2297], ["Si", 0.1667, 0.8333, 0.2297], ["Si", 0.0, 0.0, 0.2297], ["Si", 0.1667, 0.3333, 0.2297], ["Si", 0.3333, 0.6667, 0.2297], ["Si", 0.3333, 0.1667, 0.2297], ["Si", 0.5, 0.5, 0.2297], ["Si", 0.6667, 0.8333, 0.2297], ["Si", 0.5, 1.0, 0.2297], ["Si", 0.6667, 0.3333, 0.2297], ["Si", 0.8333, 0.6667, 0.2297], ["Si", 0.8333, 0.1667, 0.2297], ["C", 0.1667, 0.6667, 0.2441], ["C", 0.3333, 0.0, 0.2441], ["C", 0.1667, 0.1667, 0.2441], ["C", 0.3333, 0.5, 0.2441], ["C", 0.5, 0.8333, 0.2441], ["C", 0.5, 0.3333, 0.2441], ["C", 0.6667, 0.6667, 0.2441], ["C", 0.8333, 0.0, 0.2441], ["C", 0.6667, 0.1667, 0.2441], ["C", 0.8333, 0.5, 0.2441], ["C", 0.0, 0.8333, 0.2441], ["C", 0.0, 0.3333, 0.2441], ["H", 0.1667, 0.6667, 0.2685], ["H", 0.3333, 0.0, 0.2685], ["H", 0.1667, 0.1667, 0.2685], ["H", 0.3333, 0.5, 0.2685], ["H", 0.5, 0.8333, 0.2685], ["H", 0.5, 0.3333, 0.2685], ["H", 0.6667, 0.6667, 0.2685], ["H", 0.8333, 0.0, 0.2685], ["H", 0.6667, 0.1667, 0.2685], ["H", 0.8333, 0.5, 0.2685], ["H", 0.0, 0.8333, 0.2685], ["H", 0.0, 0.3333, 0.2685], ["Hf", 0.6749, 0.0236, 0.9376], ["Zn", 0.3149, 0.636, 0.7428], ["O", 0.6771, 0.3329, 0.6644], ["O", 0.9833, 0.1681, 0.7177], ["Hf", 0.652, 0.2392, 0.8729], ["O", 0.4997, 0.5098, 0.6585], ["O", 0.8308, 0.3461, 0.713], ["O", 0.4803, 0.2979, 0.7842], ["Hf", 0.5104, 0.3747, 0.9323], ["Hf", 0.948, 0.4973, 0.7557], ["Hf", 0.3136, 0.1581, 0.874], ["O", 0.9326, 0.2908, 0.7755], ["Zn", 0.9942, 0.8158, 0.6868], ["Hf", 0.798, 0.1277, 0.8054], ["Hf", 0.6281, 0.7964, 0.7501], ["N", 0.0152, 0.0136, 0.9613], ["N", 0.124, 0.4826, 0.7256], ["O", 0.4839, 0.1805, 0.9062], ["Hf", 0.1435, 0.6663, 0.6945], ["O", 0.9548, 0.1424, 0.8405], ["O", 0.2816, 0.3037, 0.7292], ["O", 0.6719, 0.8552, 0.9634], ["O", 0.8368, 0.4668, 0.7981], ["N", 0.6265, 0.5415, 0.899], ["Hf", 0.4434, 0.9585, 0.7553], ["O", 0.1132, 0.6261, 0.7888], ["N", 0.464, 0.6542, 0.8426], ["N", 0.5087, 0.2903, 0.8488], ["O", 0.6175, 0.8472, 0.903], ["N", 0.5105, 0.014, 0.9608], ["O", 0.6495, 0.3424, 0.9604], ["O", 0.8418, 0.8375, 0.8485], ["Hf", 0.8451, 0.6668, 0.8769], ["O", 0.0092, 0.4975, 0.6625], ["O", 0.6741, 0.5757, 0.8334], ["O", 0.9754, 0.7952, 0.7856], ["N", 0.833, 0.1596, 0.6657], ["N", 0.5162, 0.5302, 0.9595], ["O", 0.1831, 0.0185, 0.9103], ["Hf", 0.0192, 0.9357, 0.7539], ["O", 0.0811, 0.1189, 0.7774], ["Zn", 0.4382, 0.2646, 0.7404], ["Hf", 0.1231, 0.306, 0.7548], ["Hf", 0.1447, 0.8207, 0.8109], ["N", 0.1635, 0.8277, 0.6641], ["N", 0.4457, 0.7722, 0.7752], ["O", 0.4914, 0.0431, 0.8521], ["Hf", 0.0055, 0.3308, 0.6897], ["N", 0.4961, 0.0035, 0.6649], ["O", 0.3201, 0.6591, 0.6619], ["O", 0.7485, 0.482, 0.7486], ["Hf", 0.1519, 0.1892, 0.9349], ["O", 0.6362, 0.6517, 0.7792], ["N", 0.4822, 0.6543, 0.717], ["Hf", 0.1827, 0.66, 0.9242], ["N", 0.3433, 0.8382, 0.9042], ["O", 0.8154, 0.4518, 0.8739], ["O", 0.7616, 0.9345, 0.7865], ["Hf", 0.9404, 0.4803, 0.8363], ["Zn", 0.1352, 0.1578, 0.8195], ["Hf", 0.315, 0.0114, 0.6913], ["Hf", 0.7618, 0.4967, 0.6999], ["O", 0.2932, 0.7792, 0.8349], ["N", 0.3246, 0.3242, 0.9033], ["O", 0.0051, 0.6823, 0.9085], ["O", 0.1533, 0.4923, 0.9], ["N", 0.4854, 0.1282, 0.7227], ["O", 0.8209, 0.6501, 0.664], ["Hf", 0.8296, 0.9851, 0.877], ["N", 0.9739, 0.65, 0.718], ["N", 0.2958, 0.9728, 0.7808], ["N", 0.1754, 0.8311, 0.9593], ["O", 0.3357, 0.1837, 0.9608], ["O", 0.5564, 0.4333, 0.7109], ["Hf", 0.3013, 0.618, 0.8097], ["O", 0.1155, 0.461, 0.8376], ["O", 0.8321, 0.169, 0.963], ["O", 0.1801, 0.3504, 0.6644], ["Hf", 0.4424, 0.1257, 0.8128], ["N", 0.2669, 0.3042, 0.8471], ["Hf", 0.485, 0.815, 0.6884], ["O", 0.9747, 0.9751, 0.6632], ["Hf", 0.3933, 0.4567, 0.6966], ["O", 0.7291, 0.1212, 0.8963], ["O", 0.8258, 0.694, 0.9616], ["O", 0.1438, 0.978, 0.7179], ["Hf", 0.4817, 0.4699, 0.8607], ["O", 0.295, 0.6497, 0.9612], ["Hf", 0.4604, 0.8464, 0.8653], ["Hf", 0.6605, 0.7066, 0.9304], ["O", 0.333, 0.1674, 0.6629], ["O", 0.6707, 0.9454, 0.8428], ["Hf", 0.124, 0.3317, 0.8721], ["O", 0.1622, 0.3349, 0.9636], ["N", 0.3243, 0.8225, 0.7166], ["O", 0.223, 0.0248, 0.8354], ["O", 0.8358, 0.8581, 0.728], ["Hf", 0.3489, 0.9921, 0.933], ["Hf", 0.6703, 0.7686, 0.8207], ["Hf", 0.0056, 0.8451, 0.9362], ["O", 0.7838, 0.2576, 0.837], ["Hf", 0.835, 0.9929, 0.6931], ["O", 0.5969, 0.0949, 0.7897], ["Hf", 0.662, 0.4839, 0.7895], ["Hf", 0.6525, 0.1544, 0.6951], ["N", 0.8546, 0.8326, 0.9056], ["O", 0.0071, 0.1542, 0.9001], ["N", 0.6486, 0.9722, 0.7185], ["O", 0.264, 0.4535, 0.7821], ["O", 0.995, 0.6882, 0.844], ["O", 0.6678, 0.842, 0.6624]]}, "structure_after_r2scan": {"lattice_angstrom": [[9.228, 5.328, 0.0], [-9.228, 5.328, 0.0], [0.0, 0.0, 43.849]], "sites_fractional": [["Si", 0.0001, 0.497, 0.6243], ["Si", 0.1649, 0.8297, 0.6253], ["Si", 0.996, 0.9929, 0.6254], ["Si", 0.1696, 0.3328, 0.6257], ["Si", 0.3287, 0.6609, 0.6236], ["Si", 0.3328, 0.1647, 0.6257], ["Si", 0.5001, 0.4991, 0.6225], ["Si", 0.6664, 0.8307, 0.6242], ["Si", 0.4975, 0.9981, 0.6259], ["Si", 0.6666, 0.3296, 0.6262], ["Si", 0.8294, 0.6603, 0.6259], ["Si", 0.831, 0.1613, 0.6262], ["C", 0.1644, 0.6635, 0.6101], ["C", 0.3317, 0.9979, 0.6108], ["C", 0.1644, 0.1633, 0.6121], ["C", 0.3315, 0.4969, 0.6096], ["C", 0.498, 0.8301, 0.6111], ["C", 0.5005, 0.3304, 0.611], ["C", 0.6681, 0.666, 0.6101], ["C", 0.8326, 0.9975, 0.6106], ["C", 0.666, 0.1639, 0.6114], ["C", 0.8322, 0.4962, 0.6114], ["C", 0.9969, 0.8281, 0.6112], ["C", 0.9998, 0.3296, 0.6116], ["Si", 0.1661, 0.6663, 0.5673], ["Si", 0.3331, 0.9997, 0.5679], ["Si", 0.166, 0.166, 0.5682], ["Si", 0.3324, 0.4992, 0.5671], ["Si", 0.4996, 0.833, 0.5678], ["Si", 0.5003, 0.3321, 0.5678], ["Si", 0.6676, 0.6671, 0.5673], ["Si", 0.8333, 0.9998, 0.5676], ["Si", 0.6665, 0.1663, 0.5681], ["Si", 0.8329, 0.4993, 0.5679], ["Si", 0.9992, 0.8322, 0.5679], ["Si", 0.9999, 0.3324, 0.568], ["C", 0.1667, 0.5, 0.5533], ["C", 0.3333, 0.8333, 0.5533], ["C", 0.1667, 1.0, 0.5533], ["C", 0.3333, 0.3333, 0.5533], ["C", 0.5, 0.6667, 0.5533], ["C", 0.5, 0.1667, 0.5533], ["C", 0.6667, 0.5, 0.5533], ["C", 0.8333, 0.8333, 0.5533], ["C", 0.6667, 1.0, 0.5533], ["C", 0.8333, 0.3333, 0.5533], ["C", 0.0, 0.6667, 0.5533], ["C", 0.0, 0.1667, 0.5533], ["Si", 0.1667, 0.5, 0.5101], ["Si", 0.3333, 0.8333, 0.5101], ["Si", 0.1667, 1.0, 0.5101], ["Si", 0.3333, 0.3333, 0.5101], ["Si", 0.5, 0.6667, 0.5101], ["Si", 0.5, 0.1667, 0.5101], ["Si", 0.6667, 0.5, 0.5101], ["Si", 0.8333, 0.8333, 0.5101], ["Si", 0.6667, 1.0, 0.5101], ["Si", 0.8333, 0.3333, 0.5101], ["Si", 0.0, 0.6667, 0.5101], ["Si", 0.0, 0.1667, 0.5101], ["C", 0.1667, 0.6667, 0.4957], ["C", 0.3333, 0.0, 0.4957], ["C", 0.1667, 0.1667, 0.4957], ["C", 0.3333, 0.5, 0.4957], ["C", 0.5, 0.8333, 0.4957], ["C", 0.5, 0.3333, 0.4957], ["C", 0.6667, 0.6667, 0.4957], ["C", 0.8333, 0.0, 0.4957], ["C", 0.6667, 0.1667, 0.4957], ["C", 0.8333, 0.5, 0.4957], ["C", 0.0, 0.8333, 0.4957], ["C", 0.0, 0.3333, 0.4957], ["Si", 0.1667, 0.6667, 0.4527], ["Si", 0.3333, 0.0, 0.4527], ["Si", 0.1667, 0.1667, 0.4527], ["Si", 0.3333, 0.5, 0.4527], ["Si", 0.5, 0.8333, 0.4527], ["Si", 0.5, 0.3333, 0.4527], ["Si", 0.6667, 0.6667, 0.4527], ["Si", 0.8333, 0.0, 0.4527], ["Si", 0.6667, 0.1667, 0.4527], ["Si", 0.8333, 0.5, 0.4527], ["Si", 0.0, 0.8333, 0.4527], ["Si", 0.0, 0.3333, 0.4527], ["C", 1.0, 0.5, 0.4385], ["C", 0.1667, 0.8333, 0.4385], ["C", 0.0, 0.0, 0.4385], ["C", 0.1667, 0.3333, 0.4385], ["C", 0.3333, 0.6667, 0.4385], ["C", 0.3333, 0.1667, 0.4385], ["C", 0.5, 0.5, 0.4385], ["C", 0.6667, 0.8333, 0.4385], ["C", 0.5, 1.0, 0.4385], ["C", 0.6667, 0.3333, 0.4385], ["C", 0.8333, 0.6667, 0.4385], ["C", 0.8333, 0.1667, 0.4385], ["Si", 1.0, 0.5, 0.3953], ["Si", 0.1667, 0.8333, 0.3953], ["Si", 0.0, 0.0, 0.3953], ["Si", 0.1667, 0.3333, 0.3953], ["Si", 0.3333, 0.6667, 0.3953], ["Si", 0.3333, 0.1667, 0.3953], ["Si", 0.5, 0.5, 0.3953], ["Si", 0.6667, 0.8333, 0.3953], ["Si", 0.5, 1.0, 0.3953], ["Si", 0.6667, 0.3333, 0.3953], ["Si", 0.8333, 0.6667, 0.3953], ["Si", 0.8333, 0.1667, 0.3953], ["C", 0.1667, 0.6667, 0.3809], ["C", 0.3333, 0.0, 0.3809], ["C", 0.1667, 0.1667, 0.3809], ["C", 0.3333, 0.5, 0.3809], ["C", 0.5, 0.8333, 0.3809], ["C", 0.5, 0.3333, 0.3809], ["C", 0.6667, 0.6667, 0.3809], ["C", 0.8333, 0.0, 0.3809], ["C", 0.6667, 0.1667, 0.3809], ["C", 0.8333, 0.5, 0.3809], ["C", 0.0, 0.8333, 0.3809], ["C", 0.0, 0.3333, 0.3809], ["H", 0.1667, 0.6667, 0.3565], ["H", 0.3333, 0.0, 0.3565], ["H", 0.1667, 0.1667, 0.3565], ["H", 0.3333, 0.5, 0.3565], ["H", 0.5, 0.8333, 0.3565], ["H", 0.5, 0.3333, 0.3565], ["H", 0.6667, 0.6667, 0.3565], ["H", 0.8333, 0.0, 0.3565], ["H", 0.6667, 0.1667, 0.3565], ["H", 0.8333, 0.5, 0.3565], ["H", 0.0, 0.8333, 0.3565], ["H", 0.0, 0.3333, 0.3565], ["Si", 1.0, 0.5025, 0.0078], ["Si", 0.1696, 0.835, 0.9985], ["Si", 0.0037, 0.0042, 0.9992], ["Si", 0.17, 0.3364, 0.0002], ["Si", 0.3283, 0.6626, 0.9979], ["Si", 0.3349, 0.1715, 0.9996], ["Si", 0.5029, 0.5067, 0.9978], ["Si", 0.6676, 0.8373, 0.0013], ["Si", 0.5032, 0.0034, 0.9997], ["Si", 0.6628, 0.3332, 0.9977], ["Si", 0.8327, 0.6743, 0.9994], ["Si", 0.8329, 0.1675, 0.0002], ["C", 0.1674, 0.6689, 0.0147], ["C", 0.3347, 0.0031, 0.0134], ["C", 0.1688, 0.17, 0.0147], ["C", 0.3349, 0.5025, 0.0137], ["C", 0.4968, 0.8321, 0.0135], ["C", 0.5009, 0.3375, 0.0136], ["C", 0.6676, 0.6705, 0.0145], ["C", 0.8354, 0.0029, 0.0146], ["C", 0.6686, 0.171, 0.0142], ["C", 0.8314, 0.5027, 0.0124], ["C", 0.0023, 0.835, 0.0139], ["C", 0.0006, 0.335, 0.0141], ["Si", 0.1674, 0.6677, 0.0581], ["Si", 0.3333, 0.0009, 0.0568], ["Si", 0.1677, 0.1672, 0.0573], ["Si", 0.3346, 0.5005, 0.0568], ["Si", 0.4991, 0.8324, 0.0568], ["Si", 0.4995, 0.3336, 0.0567], ["Si", 0.6666, 0.6675, 0.0573], ["Si", 0.8335, 0.0001, 0.0573], ["Si", 0.6662, 0.1671, 0.057], ["Si", 0.8322, 0.5003, 0.0576], ["Si", 0.0005, 0.834, 0.0569], ["Si", 0.0001, 0.3329, 0.0581], ["C", 0.1667, 0.5, 0.0717], ["C", 0.3333, 0.8333, 0.0717], ["C", 0.1667, 1.0, 0.0717], ["C", 0.3333, 0.3333, 0.0717], ["C", 0.5, 0.6667, 0.0717], ["C", 0.5, 0.1667, 0.0717], ["C", 0.6667, 0.5, 0.0717], ["C", 0.8333, 0.8333, 0.0717], ["C", 0.6667, 1.0, 0.0717], ["C", 0.8333, 0.3333, 0.0717], ["C", 0.0, 0.6667, 0.0717], ["C", 0.0, 0.1667, 0.0717], ["Si", 0.1667, 0.5, 0.1148], ["Si", 0.3333, 0.8333, 0.1148], ["Si", 0.1667, 1.0, 0.1148], ["Si", 0.3333, 0.3333, 0.1148], ["Si", 0.5, 0.6667, 0.1148], ["Si", 0.5, 0.1667, 0.1148], ["Si", 0.6667, 0.5, 0.1148], ["Si", 0.8333, 0.8333, 0.1148], ["Si", 0.6667, 1.0, 0.1148], ["Si", 0.8333, 0.3333, 0.1148], ["Si", 0.0, 0.6667, 0.1148], ["Si", 0.0, 0.1667, 0.1148], ["C", 0.1667, 0.6667, 0.1292], ["C", 0.3333, 0.0, 0.1292], ["C", 0.1667, 0.1667, 0.1292], ["C", 0.3333, 0.5, 0.1292], ["C", 0.5, 0.8333, 0.1292], ["C", 0.5, 0.3333, 0.1292], ["C", 0.6667, 0.6667, 0.1292], ["C", 0.8333, 0.0, 0.1292], ["C", 0.6667, 0.1667, 0.1292], ["C", 0.8333, 0.5, 0.1292], ["C", 0.0, 0.8333, 0.1292], ["C", 0.0, 0.3333, 0.1292], ["Si", 0.1667, 0.6667, 0.1723], ["Si", 0.3333, 0.0, 0.1723], ["Si", 0.1667, 0.1667, 0.1723], ["Si", 0.3333, 0.5, 0.1723], ["Si", 0.5, 0.8333, 0.1723], ["Si", 0.5, 0.3333, 0.1723], ["Si", 0.6667, 0.6667, 0.1723], ["Si", 0.8333, 0.0, 0.1723], ["Si", 0.6667, 0.1667, 0.1723], ["Si", 0.8333, 0.5, 0.1723], ["Si", 0.0, 0.8333, 0.1723], ["Si", 0.0, 0.3333, 0.1723], ["C", 1.0, 0.5, 0.1865], ["C", 0.1667, 0.8333, 0.1865], ["C", 0.0, 0.0, 0.1865], ["C", 0.1667, 0.3333, 0.1865], ["C", 0.3333, 0.6667, 0.1865], ["C", 0.3333, 0.1667, 0.1865], ["C", 0.5, 0.5, 0.1865], ["C", 0.6667, 0.8333, 0.1865], ["C", 0.5, 1.0, 0.1865], ["C", 0.6667, 0.3333, 0.1865], ["C", 0.8333, 0.6667, 0.1865], ["C", 0.8333, 0.1667, 0.1865], ["Si", 1.0, 0.5, 0.2297], ["Si", 0.1667, 0.8333, 0.2297], ["Si", 0.0, 0.0, 0.2297], ["Si", 0.1667, 0.3333, 0.2297], ["Si", 0.3333, 0.6667, 0.2297], ["Si", 0.3333, 0.1667, 0.2297], ["Si", 0.5, 0.5, 0.2297], ["Si", 0.6667, 0.8333, 0.2297], ["Si", 0.5, 1.0, 0.2297], ["Si", 0.6667, 0.3333, 0.2297], ["Si", 0.8333, 0.6667, 0.2297], ["Si", 0.8333, 0.1667, 0.2297], ["C", 0.1667, 0.6667, 0.2441], ["C", 0.3333, 0.0, 0.2441], ["C", 0.1667, 0.1667, 0.2441], ["C", 0.3333, 0.5, 0.2441], ["C", 0.5, 0.8333, 0.2441], ["C", 0.5, 0.3333, 0.2441], ["C", 0.6667, 0.6667, 0.2441], ["C", 0.8333, 0.0, 0.2441], ["C", 0.6667, 0.1667, 0.2441], ["C", 0.8333, 0.5, 0.2441], ["C", 0.0, 0.8333, 0.2441], ["C", 0.0, 0.3333, 0.2441], ["H", 0.1667, 0.6667, 0.2685], ["H", 0.3333, 0.0, 0.2685], ["H", 0.1667, 0.1667, 0.2685], ["H", 0.3333, 0.5, 0.2685], ["H", 0.5, 0.8333, 0.2685], ["H", 0.5, 0.3333, 0.2685], ["H", 0.6667, 0.6667, 0.2685], ["H", 0.8333, 0.0, 0.2685], ["H", 0.6667, 0.1667, 0.2685], ["H", 0.8333, 0.5, 0.2685], ["H", 0.0, 0.8333, 0.2685], ["H", 0.0, 0.3333, 0.2685], ["Hf", 0.6776, 0.0151, 0.9376], ["Zn", 0.3136, 0.6243, 0.7431], ["O", 0.6781, 0.3287, 0.6642], ["O", 0.9833, 0.1625, 0.7171], ["Hf", 0.6581, 0.2309, 0.873], ["O", 0.5007, 0.509, 0.6586], ["O", 0.8297, 0.3395, 0.7131], ["O", 0.4837, 0.2867, 0.7846], ["Hf", 0.5147, 0.3675, 0.9323], ["Hf", 0.9458, 0.4863, 0.7555], ["Hf", 0.3164, 0.1456, 0.874], ["O", 0.9327, 0.2789, 0.7755], ["Zn", 0.9929, 0.8112, 0.6867], ["Hf", 0.7999, 0.115, 0.8052], ["Hf", 0.6273, 0.7836, 0.7496], ["N", 0.0188, 0.0083, 0.961], ["N", 0.1223, 0.474, 0.7253], ["O", 0.4889, 0.1718, 0.9067], ["Hf", 0.1431, 0.6618, 0.6946], ["O", 0.9575, 0.1293, 0.8403], ["O", 0.2806, 0.2938, 0.7288], ["O", 0.672, 0.8476, 0.9633], ["O", 0.8358, 0.4544, 0.7977], ["N", 0.6314, 0.5319, 0.8993], ["Hf", 0.4456, 0.948, 0.7549], ["O", 0.1116, 0.6126, 0.7896], ["N", 0.4678, 0.6429, 0.8424], ["N", 0.5118, 0.2776, 0.8492], ["O", 0.6205, 0.8367, 0.9029], ["N", 0.5162, 0.0095, 0.961], ["O", 0.6543, 0.3386, 0.9609], ["O", 0.8447, 0.8257, 0.8485], ["Hf", 0.8497, 0.657, 0.8768], ["O", 0.0077, 0.4933, 0.6624], ["O", 0.6763, 0.5643, 0.8333], ["O", 0.9773, 0.7833, 0.7855], ["N", 0.8326, 0.1548, 0.6658], ["N", 0.5187, 0.5229, 0.9592], ["O", 0.1864, 0.0107, 0.9109], ["Hf", 0.0165, 0.9227, 0.7539], ["O", 0.0823, 0.1076, 0.7769], ["Zn", 0.4385, 0.2571, 0.7407], ["Hf", 0.1223, 0.2943, 0.7546], ["Hf", 0.1468, 0.8094, 0.8109], ["N", 0.1624, 0.8231, 0.6642], ["N", 0.4483, 0.7615, 0.7751], ["O", 0.4966, 0.0333, 0.8523], ["Hf", 0.006, 0.3261, 0.6894], ["N", 0.4955, 0.9987, 0.6653], ["O", 0.3188, 0.6554, 0.6615], ["O", 0.7484, 0.4747, 0.7484], ["Hf", 0.1562, 0.1848, 0.935], ["O", 0.6391, 0.6415, 0.7788], ["N", 0.4816, 0.6465, 0.7164], ["Hf", 0.1856, 0.6513, 0.9239], ["N", 0.3474, 0.8315, 0.9045], ["O", 0.82, 0.4425, 0.8734], ["O", 0.7658, 0.9238, 0.7861], ["Hf", 0.9436, 0.4697, 0.8353], ["Zn", 0.1383, 0.146, 0.8193], ["Hf", 0.3148, 0.0071, 0.6913], ["Hf", 0.7631, 0.4917, 0.6997], ["O", 0.2977, 0.7692, 0.8348], ["N", 0.3287, 0.3146, 0.9028], ["O", 0.0071, 0.6716, 0.9093], ["O", 0.1634, 0.4864, 0.8997], ["N", 0.4847, 0.1198, 0.7228], ["O", 0.8211, 0.6466, 0.6638], ["Hf", 0.8332, 0.9751, 0.8768], ["N", 0.9734, 0.643, 0.7183], ["N", 0.2998, 0.9618, 0.7813], ["N", 0.1791, 0.8255, 0.9595], ["O", 0.3379, 0.1782, 0.961], ["O", 0.5564, 0.4246, 0.7105], ["Hf", 0.3041, 0.6069, 0.8097], ["O", 0.1181, 0.4501, 0.8377], ["O", 0.8321, 0.1622, 0.963], ["O", 0.1796, 0.3466, 0.664], ["Hf", 0.4467, 0.1141, 0.8128], ["N", 0.2714, 0.2927, 0.847], ["Hf", 0.4839, 0.807, 0.6879], ["O", 0.976, 0.9721, 0.663], ["Hf", 0.394, 0.4477, 0.6964], ["O", 0.7324, 0.1101, 0.8961], ["O", 0.829, 0.6896, 0.9618], ["O", 0.1427, 0.9675, 0.7181], ["Hf", 0.4853, 0.4583, 0.8608], ["O", 0.2936, 0.6426, 0.9617], ["Hf", 0.464, 0.8362, 0.8652], ["Hf", 0.6641, 0.6996, 0.9301], ["O", 0.3319, 0.1632, 0.663], ["O", 0.6739, 0.9339, 0.8424], ["Hf", 0.1286, 0.3222, 0.8717], ["O", 0.1623, 0.3291, 0.9634], ["N", 0.3253, 0.8149, 0.7164], ["O", 0.2247, 0.013, 0.8356], ["O", 0.8366, 0.8499, 0.7271], ["Hf", 0.3533, 0.9849, 0.9333], ["Hf", 0.6746, 0.7579, 0.8204], ["Hf", 0.0096, 0.8388, 0.9364], ["O", 0.7888, 0.2471, 0.8372], ["Hf", 0.8351, 0.9873, 0.693], ["O", 0.6003, 0.0832, 0.7896], ["Hf", 0.6633, 0.4735, 0.7893], ["Hf", 0.6522, 0.148, 0.6954], ["N", 0.8576, 0.8228, 0.9055], ["O", 0.0106, 0.1453, 0.8999], ["N", 0.6488, 0.9642, 0.7184], ["O", 0.2633, 0.4427, 0.7817], ["O", 0.9994, 0.6773, 0.8442], ["O", 0.6684, 0.8384, 0.6621]]}, "definitions": "The barrier for holes is the channel's valence edge less the insulator's, and that for electrons is the insulator's conduction edge less the channel's. By our own rule, the glass's valence edge passes over one filled level for every 20 anions, which in oxides usually puts it 0.2 to 0.7 eV under the highest, and with nitrogen can put it further. Its conduction edge passes over up to as many empty levels that are spread over fewer than ten atoms.", "run_times": ["r²SCAN and HSE06 on the channel's crystal (8 atoms): 8 s on 16 vCPUs (Intel Xeon).", "melt, quench and vibrations of the glass with PET-MAD, 6 runs (106 atoms): 1,632 to 2,166 s each on 4 vCPUs (AMD EPYC).", "r²SCAN relaxation of the glass in the DFT code, 6 runs (106 atoms): 338 to 755 s each on 16 vCPUs (Intel Xeon).", "levels of the glass in the DFT code, once with HSE06 and twice with dielectric-dependent PBE0, 6 runs (106 atoms): 759 to 1,312 s each on 16 vCPUs (Intel Xeon).", "melt and quench of the insulator on the channel with PET-MAD, 10 runs (279 atoms): 999 to 1,825 s each on 16 vCPUs (AMD EPYC).", "r²SCAN relaxation of the stack in the DFT code, 10 runs (375 atoms): 282 to 526 s each on 16 vCPUs (Intel Xeon)."]}